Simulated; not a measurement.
{"formula": "CuCl", "space_group": "F-43m", "property": "the optical frequencies, with the atoms that move in each", "method": {"name": "lattice dynamics at Γ, starting from the crystal as relaxed in r²SCAN+rVV10", "program": "our DFT code", "run_in": "r²SCAN+rVV10", "as_run": ["Our DFT code calculated the vibrations at Γ from displacements in r²SCAN+rVV10, for the relaxed crystal."], "in_general": "The harmonic frequencies at the zone centre of the primitive cell are calculated in the ground state's own method and magnetic order, for a metal or an insulator. They leave out the longitudinal shift, anharmonicity and the rest of the zone, so they can't show that a crystal is stable. Against 15 or more crystals' measurements, r²SCAN's and HSE06's highest frequency was typically 2 or 3% off, more if soft. Our DFT code gives the force constants, or VASP the forces on displaced atoms, from which our own scripts take them. The scripts impose the crystal's symmetry and the acoustic sum rule, and find the modes."}, "notes": ["Our DFT code calculated the vibrations at Γ from displacements in r²SCAN+rVV10, for the relaxed crystal."], "values": {"lowest_optical_vibration_at_Γ_in_cm⁻¹": 167, "highest_vibration_at_Γ_without_the_longitudinal_shift_in_cm⁻¹": 167}, "structure": {"cell": {"a": 5.324}, "sites": [["Cu", "4a", 0, 0, 0], ["Cl", "4c", 0.25, 0.25, 0.25]], "relaxed_in": "r²SCAN+rVV10", "starting_structure": "a measured one from the Crystallography Open Database"}, "notes_on_the_results": {"notes": ["Optical vibrations at Γ in cm⁻¹: 167 (×3). Its kinetic energy is 64% Cl and 36% Cu. In a polar crystal these are the transverse frequencies.", "Each element's frequency in cm⁻¹, if one of its atoms moved in every primitive cell, all in step, with the other atoms held, as a root mean square over sites and directions: Cu 100 and Cl 134. That leaves out the forces between an atom and its own copies, the nearest 3.8 Å away, so an atom that moved alone could be far faster. The root mean square of all the frequencies at Γ, with the three acoustic ones as zero, is 118 cm⁻¹."]}, "run_times": {"this_calculation": ["Our DFT code, r²SCAN+rVV10 finite-difference Γ-point phonons with their ground state (2 atoms, 8×8×8 k-mesh): 14 s on 4 vCPUs (Intel Xeon)."]}}